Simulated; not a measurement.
{"formula": "Ba2HOAt", "space_group": "C2/m", "property": "effective masses", "method": {"name": "r²SCAN+rVV10 without spin–orbit coupling or phonons, as the bare bands' conductivity masses, averaged over each edge's carriers at 300 K", "program": "The DFT code and BoltzTraP2 26.3.1", "known_error": "Without spin–orbit coupling, masses in compounds of Tl, Pb, Bi, Po or At can be far off, and in our tests on two lead chalcogenides were about four times the measured ones or more."}, "notes": ["A carrier's mass is the harmonic mean over directions.", "The distance to the next band is the least at one k-point, among the states within 0.1 eV of the edge.", "Spin–orbit coupling on its heavy atoms can change the masses markedly.", "Values are capped at 50 mₑ. A heavier mass is only rough, and the interpolation's noise can make it far too light.", "Coordinates of k are in the reciprocal axes of the conventional cell.", "The remaining notes are on the crystal's structure and ground state.", "Nearly all the compounds of At from which the hull is built are copies of like elements' compounds, so a missing competing phase is likelier than usual.", "Spin–orbit coupling, left out unless a result names it, is strong in At. In our r²SCAN tests it raised four astatides' formation energies by 0.2 eV per At atom, lowered KAtF₄'s by as much, and narrowed the astatides' gaps by up to 0.9 eV.", "The gap in r²SCAN+rVV10 is typically 20 to 30% too narrow, by our tests.", "With spin–orbit coupling a gap in r²SCAN+rVV10 is usually too narrow, so it needn't be nearer the real one than the gap without."], "structure": {"cell": {"a": 14.202, "b": 4.369, "c": 10.648, "beta": 118.87}, "sites": [["Ba", "4i", 0.0378, 0, 0.3017], ["Ba", "4i", 0.3514, 0, 0.9447], ["O", "4i", 0.4672, 0, 0.8248], ["H", "4i", 0.1511, 0, 0.9292], ["At", "4i", 0.3297, 0, 0.3625]], "relaxed_in": "r²SCAN+rVV10", "starting_structure": "a guess, made by putting other elements into another crystal's structure, with its cell estimated from like compounds, by learned potentials and a fit to DFT's volumes"}, "values": {"electron_mass_mₑ": 1.3, "electron_masses_by_direction_mₑ": {"at 8° from c": 0.64, "at 8° from the normal to the bc plane": 2.4, "along b": 2.6}, "electron_density_of_states_mass_mₑ": 1.8, "effective_density_of_conduction_states_at_300_K_per_cm3": 5.8e+19, "conduction_bottom_at": "Γ", "distance_to_the_next_conduction_band_eV": 0.31, "hole_mass_mₑ": 3.0, "hole_masses_by_direction_mₑ": {"along b": 1.9, "along a": 2.1, "normal to the ab plane": "over 50"}, "hole_density_of_states_mass_mₑ": 5.1, "effective_density_of_valence_states_at_300_K_per_cm3": 2.9e+20, "valence_top_at": "zone-boundary point k = (0.5, 0.5, −0.5)", "distance_to_the_next_valence_band_eV": 0.12}, "ground_state": {"method": "r²SCAN+rVV10", "program": "dft", "energy_above_hull_meV_per_atom": 0, "magnetic_order": "none"}, "notes_on_the_results": {"notes": ["Holes, whose edge lies at the zone-boundary point k = (0.5, 0.5, −0.5): 1.93 mₑ along b, 2.09 along a and 53 normal to the ab plane, with a harmonic mean of 2.95. Their density-of-states mass, with all bands and valleys, is 5.12 mₑ. At the edge's own wavevector, the next band lies 0.23 eV lower. Among the states within 0.1 eV of the edge, that vertical distance falls to about 0.12 eV."]}, "run_times": {"this_property": ["r²SCAN+rVV10 single point with band energies, 5 runs (10 atoms, 36 k-points): from 13 s (bands at 298 k-points) to 30 s (bands at 320 k-points) on 16 vCPUs, summing to 1.7 min.", "BoltzTraP2, band interpolation and Boltzmann transport (10 atoms, 5 bands, 572 irreducible k-points): 6 s on 4 vCPUs (Intel Xeon).", "Together these used 27 vCPU-minutes."]}}